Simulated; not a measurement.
{"formula": "ZrVAs", "space_group": "I4/mmm", "property": "electric field gradients and quadrupole couplings", "method": {"name": "r²SCAN", "program": "dft", "known_error": "In our tests on 74 crystals, none a known magnet or with a U, 83 quadrupole couplings lay typically 10% from the measured ones, but small ones can be far off, and in four salts with nearly degenerate d orbitals Fe's Mössbauer splittings were mostly 1.6 to 3 times too large."}, "notes": ["The gradients are for atoms at rest. Vzz is the tensor's principal value of largest size. A coupling is the size of eQVzz/h, for the isotope's tabulated quadrupole moment Q (Stone, IAEA, INDC(NDS)-0833, 2021).", "The gradients are those of the magnetic state, whose order, uneven filling of the orbitals or slight distortion can give a site a gradient or an asymmetry that the structure's symmetry forbids. Where it makes a site's atoms differ, the largest is given. An NQR line leaves out the hyperfine field of that order, which would split it."], "caution": "Some of these results are doubtful; see the notes after them.", "values": {"sites": {"Zr": {"Vzz_1e21_V_per_m2": -5.55, "asymmetry": 0.0, "isotope": "91Zr", "quadrupole_coupling_size_MHz": 23.6, "highest_NQR_line_MHz": 7.08}, "V": {"Vzz_1e21_V_per_m2": -2.57, "asymmetry": 0.32, "isotope": "51V", "quadrupole_coupling_size_MHz": 3.23, "highest_NQR_line_MHz": 0.685}, "As": {"Vzz_1e21_V_per_m2": 1.73, "asymmetry": 0.0, "Vzz_axis": "along c (towards a neighbouring Zr)", "isotope": "75As", "quadrupole_coupling_size_MHz": 13.0, "highest_NQR_line_MHz": 6.49}}}, "structure": {"cell": {"a": 3.769, "c": 14.209}, "sites": [["Zr", "4e", 0, 0, 0.1742], ["V", "4c", 0, 0.5, 0], ["As", "4e", 0, 0, 0.3729]], "relaxed_in": "r²SCAN", "starting_structure": "a calculated one, made by putting other elements into a structure from the Materials Project or the Crystallography Open Database and relaxing it with the learned potential PET-OMat"}, "ground_state": {"method": "r²SCAN", "program": "dft", "energy_above_hull_meV_per_atom": 0, "magnetic_order": "antiferromagnetic"}, "notes_on_the_results": {"notes": ["By Löwdin's projections, As's p orbital along the axis of Vzz holds 1.31 electrons, and the two across it 1.30 each on average. These counts move charge from anions to cations, so they compare only between sites with like neighbours, and to about 0.03 electron. In our tests an imbalance of under 0.2 electron followed the gradient poorly.", "At Zr and V, a coarser mesh of k-points may change the gradient by up to a quarter, or by 0.04 × 10²¹ V/m² where it is small.", "The remaining notes are on the crystal's structure and ground state.", "Only some starts reach its moments, and DFT often gives such a metal moments that the real one lacks, so this one's may not be real."]}, "run_times": {"this_property": ["r²SCAN single point with electric field gradients, 2 runs (6 atoms, spin-polarised): 1.7 min (1,728 k-points) and 1.7 min (3,888 k-points) on 16 vCPUs (AMD EPYC).", "r²SCAN single point (6 atoms, 1,125 k-points, spin-polarised): 34 s on 16 vCPUs (AMD EPYC).", "Together these used 64 vCPU-minutes."]}}